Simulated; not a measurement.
{"formula": "La6CuAs2", "space_group": "P-62m", "property": "magnetic ground state among collinear orders", "method": {"name": "r²SCAN+rVV10", "program": "dft", "known_error": "On metals with no moment on V to Ni or in an f shell in our tests, it told rightly whether a magnet has a net moment or is an antiferromagnet in 4 of 7, gave moments to 7 of 18 that have no magnetic order, and made weak magnets' moments several times too large. Its competing phases and elements may have used any of our builds. Put on one zero, their energies agreed within 0.13 meV per atom in nine of ten, but about one magnetic run in fifty ended in another state."}, "notes": ["The moments are spins alone, and a site's is that within a sphere whose radius is about 0.4 of its atom's shortest bond.", "A label such as La1 counts that element's sites, in the structure's order."], "caution": "Some of these results are doubtful; see the notes after them.", "values": {"magnetic_order": "ferrimagnetic", "kind_of_order_is_decided_in_this_method": false, "net_moment_μB_per_formula_unit": 0.41, "magnetisation_T": 0.019, "site_moments_μB": {"La1": [0.13, -0.15], "La2": [0.06, 0.0]}, "spin_polarisation_at_fermi_level_percent": -5, "list_of_orders": [{"order": "weak moments", "energy_meV_per_magnetic_atom": -4.6}, {"order": "parallel spins", "energy_meV_per_magnetic_atom": 0}, {"order": "no moments", "energy_meV_per_magnetic_atom": 14.9}]}, "structure": {"cell": {"a": 8.278, "c": 4.246}, "sites": [["La", "3f", 0.4409, 0, 0], ["La", "3g", 0.7538, 0, 0.5], ["Cu", "1a", 0, 0, 0], ["As", "2d", "1/3", "2/3", 0.5]], "relaxed_in": "r²SCAN+rVV10", "starting_structure": "a calculated one from the Alexandria database"}, "ground_state": {"method": "r²SCAN+rVV10", "program": "dft", "energy_above_hull_meV_per_atom": 54}, "notes_on_the_results": {"notes": ["By their coarse meshes of k-points, the list's energies can be several meV off.", "The polarisation is averaged over about 0.1 eV, and is negative since it favours the minority spin.", "The magnetic order is undecided, since a rougher run with opposed spins, which are slight within the atomic spheres, ended near or below parallel spins and wasn't followed up. The values are for the lowest of the other states. Spins are opposed in 2/3 of the La1–La1 pairs at 4.22 Å and in none at 4.25 Å. DFT often gives a metal weak moments that the real one lacks, so this one's may not be real.", "No state is clearly lower than this one, of those found from seven collinear starts. The list's distances and energies, per magnetic atom, are from rougher runs with fewer k-points, on the structure relaxed from parallel spins. With the full k-points, and relaxed only where that promised a gain, the best other state whose large spins aren't parallel, which has no moments, lies 18.1 meV per magnetic atom higher. One rougher run, whose opposed spins are slight within the atomic spheres, ended 2.6 meV per magnetic atom above parallel spins, and isn't counted among the other states. So parallel spins may lead by less or not at all. The atoms that count as magnetic here are half of the La."]}}